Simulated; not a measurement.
{"material": "amorphous Ti₄₀Ta₃₅Y₂₅ oxide", "family": "amorphous high-κ oxides", "design": {"base": "Ta", "second": "Ti", "second_percent": 40, "third": "Y", "third_percent": 25, "fourth": null, "fourth_percent": 0, "nitrogen": 0}, "nominal_atomic_percent": {"O": 67.21, "Ta": 11.48, "Ti": 13.11, "Y": 8.2}, "method": "One cell of this glass, which learned potentials quenched from the melt and DFT then relaxed. One cell's values scatter about the glass's. Springs kept the hot anions from pairing. So fast a quench leaves more disorder than a real glass has, and the composition may really crystallise or unmix. VASP then calculated the cells in r²SCAN+rVV10 at one k-point, without spin. A cell counts as relaxed if no force is over 0.15 eV/Å. A learned potential proposes how the ions follow a strain or a field, and directions in which it slides are pinned. That can leave one cell's modulus a fifth too high. The moduli are Voigt's averages, an upper bound. Neighbours are counted within 1.32 times the cation's usual distance to its three nearest anions, and their means are over the cations. The mean bond length averages each kind of bond's median. The formation energy is from the elements' crystals and molecules, whose runs had their own cutoff and k-meshes, with no correction. The electrons' responses are plain r²SCAN's. The spectrum is of independent electrons on a finer mesh, with the empty bands raised by HSE06's shift. Tauc's line is fitted where α is 30,000 to 200,000 per cm, and no gap is given where it ends well below the cells' lowest transitions. The index is at 633 nm, from ε∞ in a finite field, with that spectrum's dispersion.", "check_against_measurements": {"summary": "Against measurements on dense films and bulk glasses of oxides and oxynitrides, this method's mean error, and its root-mean-square error in a change, were: density 1% low and 5% (45 cases); Young's modulus 18% low and 21% (29 cases); index 1% high and 3% (34 cases); dielectric constant κ 3% low and 37% (76 cases); Tauc gap 13% low and 23% (31 cases, and 1 with no value). Over amorphous materials of all sorts, they were 1% high and 2% for 50 bond lengths, and 1% high and 13% for 53 coordination numbers. No formation energy or thermal conductivity was compared.", "properties": {"density": {"bar": "met", "least_change_taken_as_resolved": "12%"}, "Young's modulus": {"bar": "missed, with an error in a change of 21% (23% among films), against a bar of 11% and 64% for predicting no change", "least_change_taken_as_resolved": "26%"}, "refractive index": {"bar": "missed, with an error in a change of 4.1% among films, against a bar of 3.5% and 19% for predicting no change", "least_change_taken_as_resolved": "7%"}, "dielectric constant κ": {"bar": "missed, with an error in a change of 37% (45% among films), against a bar of 15% and 90% for predicting no change", "least_change_taken_as_resolved": "57%"}, "Tauc gap": {"bar": "missed, with an error in a change of 23%, against a bar of 9% and 39% for predicting no change", "least_change_taken_as_resolved": "26%"}, "mean bond length": {"bar": "missed, with an error in a change of 2.7% among films, against a bar of 2% and 22% for predicting no change", "least_change_taken_as_resolved": "4%"}, "mean coordination number": {"bar": "missed, with an error in a change of 13% (15% among films), against a bar of 10% and 69% for predicting no change", "least_change_taken_as_resolved": "17%"}}}, "atoms_in_the_cell": {"O": 70, "Ta": 12, "Ti": 14, "Y": 8}, "density_g_per_cm3": 5.894, "youngs_modulus_gpa": 106.274, "mean_coordination": 5.882, "mean_bond_length_angstrom": 2.055, "formation_energy_ev_per_atom": -3.327, "static_dielectric_constant": 21.406, "refractive_index": 2.173, "tauc_gap_ev": 4.207, "bulk_modulus_gpa": 83.682, "shear_modulus_gpa": 41.244, "electronic_dielectric_constant": 4.511, "hse06_gap_between_levels_at_gamma_ev": 4.086, "failures": [], "structure_from_the_learned_potential": {"cubic_cell_side_angstrom": 10.971, "positions_angstrom": {"O": [[8.773, 2.363, 4.028], [0.426, 6.907, 1.836], [2.284, 2.237, 6.849], [3.363, 6.654, 1.69], [6.201, 8.245, 8.746], [3.391, 0.053, 4.571], [4.766, 5.388, 3.858], [1.924, 5.868, 10.711], [5.168, 7.159, 6.461], [6.292, 2.022, 5.061], [10.739, 8.69, 7.071], [6.954, 5.101, 5.553], [8.811, 7.897, 1.216], [4.157, 8.103, 4.215], [10.56, 1.653, 6.63], [3.882, 2.742, 4.022], [4.049, 10.239, 8.65], [9.837, 3.834, 5.699], [6.307, 10.339, 0.324], [5.0, 9.692, 6.552], [2.757, 8.195, 6.956], [0.065, 10.237, 5.089], [9.705, 8.157, 3.738], [1.522, 7.653, 4.514], [10.955, 3.914, 7.994], [0.384, 8.694, 9.908], [4.772, 5.264, 10.921], [7.689, 2.557, 7.367], [2.106, 1.55, 2.537], [9.323, 10.649, 8.029], [3.621, 1.483, 10.881], [3.487, 10.192, 1.943], [4.251, 3.545, 1.532], [9.051, 3.15, 9.79], [8.66, 5.512, 3.633], [0.287, 0.699, 10.541], [5.357, 3.72, 8.772], [8.502, 5.444, 7.568], [6.326, 6.174, 1.895], [1.547, 4.377, 2.211], [8.472, 8.825, 9.728], [7.465, 5.714, 9.862], [7.542, 8.752, 6.494], [8.751, 0.725, 10.96], [1.127, 6.614, 8.278], [2.883, 8.374, 9.615], [7.038, 7.571, 4.187], [10.474, 5.646, 10.006], [6.104, 2.028, 10.397], [10.184, 2.354, 1.858], [4.619, 4.358, 6.318], [4.701, 1.752, 7.49], [2.955, 3.714, 9.413], [7.67, 2.881, 1.245], [0.81, 2.354, 4.52], [6.732, 3.896, 3.303], [1.804, 4.533, 4.912], [10.259, 6.492, 5.727], [8.403, 0.402, 5.449], [4.266, 6.477, 8.737], [5.691, 1.154, 2.434], [6.16, 10.216, 4.164], [9.716, 4.969, 1.558], [4.856, 8.104, 0.201], [2.229, 4.664, 7.264], [6.691, 0.162, 8.452], [0.48, 9.874, 2.083], [0.648, 3.586, 10.714], [8.198, 0.283, 2.483], [1.368, 10.51, 7.78]], "Ta": [[7.116, 0.906, 0.946], [1.234, 4.913, 9.036], [0.871, 3.404, 6.266], [3.808, 0.784, 2.975], [4.427, 3.109, 10.661], [3.649, 6.804, 10.552], [10.285, 2.167, 10.912], [4.347, 8.443, 7.999], [7.718, 9.564, 8.142], [5.712, 8.633, 5.11], [8.618, 3.618, 2.607], [10.862, 8.223, 5.192]], "Ti": [[6.33, 1.924, 8.417], [4.64, 5.368, 1.922], [1.193, 8.455, 8.422], [8.889, 5.35, 5.779], [6.72, 5.907, 3.727], [8.846, 2.077, 6.02], [10.768, 10.715, 6.966], [2.099, 3.246, 3.513], [5.478, 3.549, 4.713], [3.745, 3.405, 7.634], [9.631, 6.897, 2.387], [0.556, 5.184, 0.957], [8.987, 4.909, 9.313], [7.213, 0.671, 4.038]], "Y": [[10.067, 9.752, 0.17], [3.215, 6.379, 5.551], [6.223, 5.649, 7.765], [7.012, 7.621, 10.891], [2.182, 8.446, 2.572], [4.166, 10.285, 10.773], [10.915, 0.629, 3.238], [3.284, 0.187, 6.779]]}}, "structure_relaxed_by_dft": {"cubic_cell_side_angstrom": 10.96, "positions_angstrom": {"O": [[8.782, 2.339, 4.031], [0.421, 6.906, 1.827], [2.298, 2.236, 6.832], [3.35, 6.639, 1.696], [6.19, 8.258, 8.746], [3.359, 0.036, 4.575], [4.776, 5.369, 3.854], [1.92, 5.857, 10.695], [5.167, 7.157, 6.467], [6.283, 2.007, 5.026], [10.716, 8.677, 7.072], [6.944, 5.105, 5.551], [8.804, 7.911, 1.225], [4.154, 8.089, 4.216], [10.569, 1.646, 6.606], [3.887, 2.724, 4.024], [4.041, 10.241, 8.65], [9.843, 3.836, 5.691], [6.34, 10.278, 0.301], [4.988, 9.682, 6.549], [2.742, 8.195, 6.948], [0.075, 10.227, 5.084], [9.68, 8.154, 3.74], [1.513, 7.62, 4.513], [0.005, 3.868, 7.975], [0.392, 8.689, 9.912], [4.758, 5.256, 10.906], [7.673, 2.563, 7.336], [2.118, 1.544, 2.532], [9.308, 10.66, 8.019], [3.596, 1.488, 10.879], [3.493, 10.18, 1.942], [4.239, 3.545, 1.545], [9.028, 3.168, 9.77], [8.661, 5.507, 3.63], [0.289, 0.708, 10.523], [5.355, 3.71, 8.779], [8.488, 5.419, 7.58], [6.324, 6.165, 1.886], [1.52, 4.361, 2.189], [8.485, 8.818, 9.715], [7.43, 5.749, 9.878], [7.535, 8.736, 6.48], [8.748, 0.726, 10.943], [1.117, 6.602, 8.26], [2.88, 8.359, 9.596], [7.032, 7.567, 4.173], [10.46, 5.651, 9.997], [6.09, 2.001, 10.398], [10.189, 2.353, 1.859], [4.613, 4.354, 6.309], [4.712, 1.757, 7.468], [2.945, 3.707, 9.394], [7.684, 2.867, 1.236], [0.816, 2.359, 4.498], [6.751, 3.89, 3.311], [1.814, 4.536, 4.885], [10.221, 6.498, 5.736], [8.397, 0.389, 5.461], [4.255, 6.469, 8.724], [5.681, 1.149, 2.382], [6.134, 10.213, 4.156], [9.695, 4.969, 1.55], [4.827, 8.105, 0.229], [2.231, 4.665, 7.247], [6.691, 0.164, 8.444], [0.491, 9.862, 2.088], [0.639, 3.592, 10.688], [8.194, 0.275, 2.481], [1.361, 10.492, 7.786]], "Ta": [[7.102, 0.889, 0.936], [1.221, 4.893, 9.022], [0.88, 3.401, 6.239], [3.81, 0.782, 2.987], [4.42, 3.105, 10.653], [3.631, 6.794, 10.55], [10.261, 2.168, 10.898], [4.337, 8.432, 7.994], [7.711, 9.551, 8.139], [5.717, 8.621, 5.11], [8.621, 3.609, 2.606], [10.852, 8.223, 5.185]], "Ti": [[6.328, 1.926, 8.4], [4.637, 5.361, 1.923], [1.184, 8.439, 8.412], [8.869, 5.344, 5.787], [6.731, 5.899, 3.71], [8.861, 2.077, 6.016], [10.757, 10.704, 6.963], [2.109, 3.248, 3.488], [5.474, 3.551, 4.716], [3.727, 3.403, 7.624], [9.619, 6.899, 2.388], [0.539, 5.194, 0.943], [8.946, 4.934, 9.337], [7.232, 0.655, 4.048]], "Y": [[10.069, 9.748, 0.19], [3.218, 6.366, 5.54], [6.21, 5.645, 7.78], [6.991, 7.684, 10.908], [2.201, 8.451, 2.584], [4.17, 10.282, 10.768], [10.907, 0.637, 3.233], [3.28, 0.186, 6.784]]}}, "run_times": ["melt and quench on the learned potential PET-MAD-S 1.6 (with VASP's single points, to correct its pressure), 6 runs (100 to 104 atoms): 6,214 to 6,959 s each on 4 vCPUs (AMD EPYC).", "r²SCAN+rVV10 relaxation in VASP, 6 runs (100 to 104 atoms): 341 to 679 s each on 16 vCPUs (AMD EPYC, Intel Xeon).", "r²SCAN response to a field in VASP, 4 runs (100 to 104 atoms): 1,177 to 3,114 s each on 16 vCPUs (AMD EPYC, Intel Xeon).", "r²SCAN+rVV10 force constants in VASP, 4 runs (100 to 104 atoms): 576 to 1,281 s each on 16 vCPUs (AMD EPYC, Intel Xeon).", "r²SCAN+rVV10 elastic constants in VASP, 6 runs (100 to 104 atoms): 1,162 to 1,955 s each on 16 vCPUs (AMD EPYC, Intel Xeon).", "HSE06 levels in VASP, 4 runs (100 to 104 atoms): 200 to 442 s each on 16 vCPUs (AMD EPYC, Intel Xeon).", "r²SCAN optical spectrum in VASP, 4 runs (100 to 104 atoms): 668 to 1,300 s each on 16 vCPUs (AMD EPYC, Intel Xeon).", "r²SCAN response to a field in VASP (again, by damped steps, as the Born charges had missed their sum rule) (101 atoms): 3,032 s on 16 vCPUs (AMD EPYC)."]}